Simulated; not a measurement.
{"property": "capture of carriers at a defect's level", "host": "silicon", "formula": "Si", "space_group": "Fd-3m", "defect": "an interstitial Be", "symbol": "Be_i", "level": "(+2/+1)", "series": ["Capture at the levels of Be_i in silicon", "Capture at the (+2/+1) level of Be_i in silicon, alone and with a neighbouring defect", "Capture at the (+2/+1) level of interstitials in silicon", "Capture at the (+2/+1) level of interstitial Be, in several hosts"], "method": "Every value is calculated by DFT, and not measured, in our plane-wave PAW DFT code. Each is under its method's name: the screened hybrid HSE06; DD-r²SCAN, which is r²SCAN with a share of 1/ε∞ = 0.089 of unscreened exact exchange; the middle-range hybrid HISS; or plain r²SCAN, whose gap is too narrow. The cell has 216 sites, on r²SCAN's lattice, with a shifted 2×2×2 k-mesh and smooth cutoffs centred on 300 eV (HSE06, DD-r²SCAN, HISS and r²SCAN). Each charge's start came from a search of many sites, shapes and spins in r²SCAN and HSE06. HSE06 relaxed those starts. To find two states that a downhill path joins, one charge's structure is then given the other charge and relaxed. Each method relaxed both states at those spins, and followed each along the line through the minima, with closed shells kept unpolarised. Lower electronic states were searched for at both minima's structures, and not at the other points. The points take a looser SCF tolerance than the default, which moved a test's energy by under 0.2 meV. Where the carrier leaves its orbital on the defect, the difference of the two curves is extended as a straight line. Levels have Kumagai and Oba's correction (Phys. Rev. B 89, 195205), and count from that method's own band edges. Cross-sections follow Alkauskas, Yan and Van de Walle (Phys. Rev. B 90, 075202), on each method's anharmonic curves. All take HSE06's electron–phonon coupling with the bands within 26 meV of the edge, uncorrected for the cell's charge, and a point charge's Sommerfeld factor at HSE06's harmonic mean mass. That analysis is by our own code. There is no spin–orbit coupling, dispersion term, vibrational entropy or narrowing of the gap by vibrations.", "lab_check": {"result": "This kind missed most of the marks that were set before it was compared with measurements. Only its levels passed. The figures are HSE06's, mostly for Si, Ge and GaN, and no gate oxide or silicon nitride was checked.", "levels": "Passed in HSE06 and DD-r²SCAN, and missed in the other two. 55 of 57 were found, and missed by 0.13 eV on average (10% of the gap), and by up to 0.67. DD-r²SCAN's missed by 0.13, HISS's by 0.18 and r²SCAN's by 0.28. Differences within a host missed by 0.14 eV, which is 90% of their mean size, though those over 0.2 eV had the right sign in 93% of pairs. The only three in oxides (Ga₂O₃ and ZnO) were all about 0.4 eV too shallow (34 to 71% of their depth). HSE06's gaps of GaN and AlN are 8% too narrow, and the other hybrids' 5 to 16% too wide. Oxides' gaps may be further off.", "relaxation_energies": "Missed. 20 were too large by 0.17 eV on average (53% of the measured mean), as an offset and not a factor, and the other hybrids' were larger still. In GaN about 0.07 eV of that comes from how the measured ones are defined. Changes within a host were good to 28%, and those over 0.1 eV had the right sign in 96% of pairs. Ten phonon energies were 37% too low, largely as they leave out the ions beyond the cell.", "light": "Missed. All 16 energies were too low, by 0.45 eV on average (17%; DD-r²SCAN's missed by 12% and HISS's by 11%) and by up to 1.3 in ZnO, though changes over 0.2 eV within a host all had the right sign. Ten widths in GaN were within 11% on average, but their order was unreliable.", "cross_sections": "Missed badly. 30 of 44 got a value. The 16 that release under three times their relaxation energy were off by a median factor of 10, and by up to 10⁵. The other 14 were off by a median factor of about 6,000, and by up to 10¹⁰ or more, nearly all too low, as were all 7 at attractive centres.", "barriers": "Missed. The cross-sections' own had a value for only 11, which missed by 0.02 eV on average, or as much as their size. Of the 16 classical barriers on the curves, 8 were under 0.1 eV, and the rest were 0.12 to 2.3 eV. So a high barrier or a small cross-section here doesn't show that the real capture is slow."}, "known_error": "A random sample, of 69 levels of 25 defects, was repeated in HSE06 in a cell about twice as large, at one k-point. In gaps over 2 eV the levels moved by 0.3% of the gap on average, the relaxation energies by 1.5% of their mean and the barriers by 5% of theirs. In narrower gaps those were 1.3%, 7% and 27%, the last mostly in a few cases. Cross-sections typically moved under twofold, but at worst by over 10⁵ (in Ge). By the later, fuller set of those repeats, about one in nine distances between the minima, and one in seven Huang–Rhys factors, moved by 10% or more. Searching 26 crossings in all coordinates changed their barriers by about 20% of their mean, and lowered 5 by over 0.1 eV. In a small cell, VASP's HSE06 repeated 172 sums of the two relaxation energies to 0.3% of their mean in the wider gaps, and to 0.5% in the narrower. In one more it ended in another electronic state, and was 55% higher. A barrier that rests on an extended curve is rough. Searching 47 defects again, with three times the random moves, found a state that was over 0.1 eV lower at 5 of their 154 stable charges (3%), all in oxides.", "definitions": "Q is the mass-weighted distance along the straight line from the higher charge's minimum (x = 0) to the lower's (x = 1). A charge's relaxation energy is its energy at the other's structure above its own minimum. Its phonon energy is from the cell's curvature along Q about that minimum, and its Huang–Rhys factor counts the phonons in its relaxation. A barrier on the curves is the least classical energy at which the two states meet, with the carrier at its band's edge. Tunnelling or a crossing off the line can make a real activation energy far lower, and a repulsive centre's field adds to it. Marcus's is (released − λ)²/4λ, for the mean relaxation energy λ, where the two are within twofold. A capture is inverted if it releases more than the final charge's relaxation energy. Light's energies are vertical ones, between the level and that band's edge. They're given where they lie in the gap and both charges keep the carrier on the defect, and don't show that it glows. A width is at half height, for a Gaussian. It takes one vibration along the line for all those in the cell, and so is narrower than they would give wherever soft and stiff ones both take part. A cross-section is for direct capture by many phonons alone, into one final structure, and is the coefficient over √(3kT/m), with the density-of-states mass. It leaves out capture through excited or hydrogen-like states, other vibrations, Auger capture and light, so a real one can be far larger. The carrier is taken to be in its band, though many oxides trap holes by themselves. A host's atom between the sites, with an empty site beside it, has sometimes just swung aside by about 1 Å, with its bonds whole. A small v is a vacancy.", "notes_with_values_in_HSE06_unless_they_name_another_method": ["Some of these results are doubtful; see the notes after them."], "band_gap_eV": {"HSE06": 1.14, "DD-r²SCAN": 1.15, "HISS": 1.42, "r²SCAN": 0.77}, "level_above_valence_band_eV": {"HSE06": 0.4, "DD-r²SCAN": 0.33, "HISS": 0.55, "r²SCAN": 0.13}, "distance_between_the_minima_u½Å": {"HSE06": 3.81, "DD-r²SCAN": 3.8, "HISS": 3.78, "r²SCAN": 3.79}, "longest_move_of_an_atom_Å": {"HSE06": 1.18, "DD-r²SCAN": 1.18, "HISS": 1.17, "r²SCAN": 1.18}, "states": [{"charge": 2, "net_spin_μB": 0, "structure_in_HSE06": "One Be lies between the sites, with 10 Si at 2.41 to 2.74 Å.", "relaxation_energy_eV": {"HSE06": 0.12, "DD-r²SCAN": 0.11, "HISS": 0.08, "r²SCAN": 0.11}, "phonon_energy_meV": {"HSE06": 27, "DD-r²SCAN": 28, "HISS": 26, "r²SCAN": 28}, "Huang_Rhys_factor": {"HSE06": 4.6, "DD-r²SCAN": 4.0, "HISS": 3.1, "r²SCAN": 3.8}}, {"charge": 1, "net_spin_μB": 1, "structure_in_HSE06": "One Be lies between the sites, with 6 Si at 2.30 Å.", "relaxation_energy_eV": {"HSE06": 0.03, "DD-r²SCAN": 0.04, "HISS": 0.08, "r²SCAN": 0.01}, "phonon_energy_meV": {"HSE06": 20, "DD-r²SCAN": 21, "HISS": 22, "r²SCAN": 19}, "Huang_Rhys_factor": {"HSE06": 1.6, "DD-r²SCAN": 1.8, "HISS": 3.8, "r²SCAN": 0.3}}], "electron_capture": {"reaction": "Be_i(+2) + e⁻ → Be_i(+1)", "centre": "attractive", "energy_released_eV": {"HSE06": 0.73, "DD-r²SCAN": 0.82, "HISS": 0.87, "r²SCAN": 0.64}, "barrier_on_the_curves_eV": {"HSE06": "not found, as the level stops moving", "DD-r²SCAN": "not found, as the level stops moving", "HISS": "not found, as the level stops moving", "r²SCAN": "not found, as the level stops moving"}, "Marcus's_barrier_eV": {"HISS": 1.92}, "emitted_light_eV": {"HSE06": 0.7, "DD-r²SCAN": 0.78, "HISS": 0.78, "r²SCAN": 0.64}, "absorbed_light_that_frees_the_carrier_eV": {"HSE06": 0.86, "DD-r²SCAN": 0.93, "HISS": 0.94, "r²SCAN": 0.75}, "no_cross_section": "The curves give none."}, "hole_capture": {"reaction": "Be_i(+1) + h⁺ → Be_i(+2)", "centre": "repulsive", "energy_released_eV": {"HSE06": 0.4, "DD-r²SCAN": 0.33, "HISS": 0.55, "r²SCAN": 0.13}, "barrier_on_the_curves_eV": {"HSE06": "not found, as the level stops moving", "DD-r²SCAN": "not found, as the level stops moving", "HISS": "not found, as the level stops moving", "r²SCAN": "not found, as the level stops moving"}, "Marcus's_barrier_eV": {"HISS": 0.7}, "emitted_light_eV": {"HSE06": 0.28, "DD-r²SCAN": 0.22, "HISS": 0.47}, "its_width_at_0_K_eV": {"HSE06": 0.02, "DD-r²SCAN": 0.02, "HISS": 0.02}, "absorbed_light_that_frees_the_carrier_eV": {"HSE06": 0.44, "DD-r²SCAN": 0.37, "HISS": 0.63, "r²SCAN": 0.13}, "no_cross_section": "The curves give none."}, "agreement_between_methods": {"the_level_lies": {"in the gap's lower half": "HSE06, DD-r²SCAN, HISS and r²SCAN"}, "the_electron's_capture_is": {"inverted": "HSE06, DD-r²SCAN, HISS and r²SCAN"}, "the_hole's_capture_is": {"inverted": "HSE06, DD-r²SCAN, HISS and r²SCAN"}, "range_of_λ_among_the_hybrids_as_percent_of_its_mean": 7}, "atoms_in_HSE06": {"orbital_that_takes_the_carrier": "By Löwdin's projections at x = 0.5 and one k-point, which can make like atoms differ, it has 28% on Be1 (mostly s), and 9% on the half of the atoms that is furthest from the defect.", "bonds_and_near_distances_that_change_most_Å_from_+2_to_+1": ["Si4–Be1 2.408 → 3.552", "Si7–Be1 2.738 → 2.297", "Si6–Be1 2.738 → 2.297", "Si5–Be1 2.737 → 2.297", "Si3–Be1 2.408 → 2.298", "Si2–Be1 2.407 → 2.299"], "columns": "atom | place at x = 0, in Å from the defect's middle | move to x = 1, in Å | moments at x = 0 and 1, in μB", "nearest_atoms": ["Be1 | 0.00 0.00 0.00 | -0.68 0.68 -0.68 | 0.00 0.21", "Si1 | 1.39 1.39 -1.39 | 0.03 -0.05 0.05 | 0.00 0.05", "Si2 | -1.39 -1.39 -1.39 | 0.05 -0.03 0.05 | 0.00 0.05", "Si3 | -1.39 1.39 1.39 | 0.05 -0.05 0.03 | 0.00 0.05", "Si4 | 1.39 -1.39 1.39 | -0.02 0.02 -0.02 | 0.00 0.02", "Si5 | 0.00 0.00 -2.74 | -0.02 0.02 -0.04 | 0.00 0.05", "Si6 | 0.00 2.74 0.00 | -0.02 0.04 -0.02 | 0.00 0.05", "Si7 | -2.74 0.00 0.00 | -0.04 0.02 -0.02 | 0.00 0.05", "Si8 | 2.74 0.00 0.00 | 0.02 -0.02 0.02 | 0.00 0.03", "Si9 | 0.00 -2.74 0.00 | 0.02 -0.02 0.02 | 0.00 0.03", "Si10 | 0.00 0.00 2.74 | 0.02 -0.02 0.02 | 0.00 0.03", "Si11 | 2.76 2.76 -2.76 | -0.05 -0.01 0.01 | 0.00 0.01", "Si12 | -2.76 -2.76 -2.76 | 0.01 0.05 0.01 | 0.00 0.01", "Si13 | -2.76 2.76 2.76 | 0.01 -0.01 -0.05 | 0.00 0.01"]}, "curves_in_HSE06": {"columns": "x | Q in u½Å | the cell's energy in eV above its own minimum, of Be_i(+2) | of Be_i(+1). Brackets mark a point that the curve leaves out, as one charge's electrons are changing their state there or before it, and a dash one that wasn't obtained.", "points": ["-0.70 | -2.66 | 2.676 | (2.703)", "-0.58 | -2.23 | 1.449 | (1.498)", "-0.50 | -1.92 | 0.883 | (0.936)", "-0.25 | -0.97 | 0.125 | 0.166", "0.00 | 0.00 | 0.000 | 0.033", "0.10 | 0.38 | 0.008 | 0.039", "0.20 | 0.76 | 0.025 | 0.053", "0.30 | 1.14 | 0.044 | 0.066", "0.40 | 1.52 | 0.062 | 0.074", "0.50 | 1.91 | 0.076 | 0.074", "0.60 | 2.29 | 0.088 | 0.064", "0.70 | 2.67 | 0.097 | 0.046", "0.80 | 3.05 | 0.105 | 0.025", "0.90 | 3.43 | 0.113 | 0.007", "1.00 | 3.81 | 0.122 | 0.000", "1.25 | 4.78 | 0.166 | 0.055", "1.51 | 5.75 | (0.268) | 0.202", "1.76 | 6.71 | – | 0.406", "2.02 | 7.68 | – | 0.687"]}, "host_crystal": {"primitive_cell_Å": ["0.0000 2.7221 -2.7221", "-2.7221 -2.7221 0.0000", "0.0000 2.7221 2.7221"], "supercell_matrix": [[-3, -6, -3], [-3, 0, 3], [-3, 0, -3]], "nearest_image_Å": 16.3, "means_over_directions_in_HSE06": {"optical_permittivity": 11.22, "static_permittivity": 11.2}, "masses_of_one_band_and_valley_in_HSE06": {"electron": {"density_of_states": 0.32, "harmonic_mean": 0.26}, "hole": {"density_of_states": 0.57, "harmonic_mean": 0.22}}}, "notes_on_the_results": {"notes_with_values_in_HSE06_unless_they_name_another_method": ["In HSE06, DD-r²SCAN, HISS and r²SCAN the level stops moving along the line before it reaches the conduction band. An excited state, which an extended curve may follow, or other motions could still take it there, so this doesn't show that electrons are captured slowly.", "In HSE06, DD-r²SCAN, HISS and r²SCAN the level stops moving along the line before it reaches the valence band. An excited state, which an extended curve may follow, or other motions could still take it there, so this doesn't show that holes are captured slowly.", "In HSE06, DD-r²SCAN, HISS and r²SCAN an atom moves by over 0.6 Å, so one straight vibration describes the change only roughly."]}, "run_times": ["HSE06 relaxation and search for lower electronic states in our DFT code, 3 runs (217 atoms): 31 to 38 s each on one H100.", "HSE06 in our DFT code: both charges' relaxations, the points of both curves, and the searches for lower electronic states (217 atoms): 363 s on one H100.", "HSE06 relaxation of the perfect supercell, and band edges in the primitive cell, in our DFT code (216 atoms): 23 s on one H200.", "HSE06 electron–phonon couplings with the band edges in our DFT code (217 atoms): 235 s on one H100.", "DD-r²SCAN in our DFT code: both charges' relaxations, the points of both curves, and the searches for lower electronic states (217 atoms): 508 s on one H100.", "DD-r²SCAN relaxation of the perfect supercell, and band edges in the primitive cell, in our DFT code (216 atoms): 19 s on one H200.", "HISS in our DFT code: both charges' relaxations, the points of both curves, and the searches for lower electronic states (217 atoms): 386 s on one H100.", "HISS relaxation of the perfect supercell, and band edges in the primitive cell, in our DFT code (216 atoms): 29 s on one H100.", "r²SCAN in our DFT code: both charges' relaxations, the points of both curves, and the searches for lower electronic states (217 atoms): 3,788 s on 32 vCPUs (Intel Xeon).", "r²SCAN relaxation of the perfect supercell, and band edges in the primitive cell, in our DFT code (216 atoms): 36 s on 32 vCPUs (AMD EPYC)."]}